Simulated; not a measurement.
{"formula": "Rb2CdSnCl6", "space_group": "R-3", "property": "spin–orbit splittings at the band edges", "method": {"name": "r²SCAN with spin–orbit coupling", "program": "dft", "known_error": "In our tests on 11 semiconductors with no atom heavier than tellurium, r²SCAN's split-off energies were typically 5% under the measured ones (in Carrier and Wei, arXiv:cond-mat/0403409), while its gaps are usually too narrow, and its spin splittings have had only one test against measurement (Sakano et al., arXiv:1205.3005)."}, "notes": ["The bands, and so the gap, were made self-consistent with spin–orbit coupling, with no atom moved.", "The crystal has an inversion, which with time reversal keeps every level twofold, so no band's spins are split.", "Coordinates of k are in the reciprocal axes of the conventional cell.", "The remaining notes are on the crystal's structure and ground state.", "The gap of a halide in r²SCAN+rVV10 is typically 25 to 35% too narrow, by our tests."], "values": {"r²SCAN_gap_without_the_coupling_eV": 2.46, "r²SCAN_gap_with_the_coupling_eV": 2.43, "valence_top_at": "zone-boundary point k = (0, 0.5, 1)", "conduction_bottom_at": "zone-boundary point k = (0.5, 0, 0.5)", "valence_spin_splitting_meV": 0, "valence_spin_splitting_coefficient_α_eV_Å": 0, "conduction_spin_splitting_meV": 0, "conduction_spin_splitting_coefficient_α_eV_Å": 0}, "structure": {"cell": {"a": 7.605, "c": 17.787}, "sites": [["Rb", "6c", 0, 0, 0.2463], ["Cd", "3a", 0, 0, 0], ["Sn", "3b", 0, 0, 0.5], ["Cl", "18f", 0.014, 0.4388, 0.749]], "relaxed_in": "r²SCAN+rVV10", "starting_structure": "a calculated one from the Alexandria database"}, "ground_state": {"method": "r²SCAN+rVV10", "program": "dft", "energy_above_hull_meV_per_atom": 33, "magnetic_order": "none"}, "notes_on_the_results": {"notes": ["Without the coupling, neither edge is a threefold level that lies clear of the other bands, so no split-off energy is given."]}, "run_times": {"this_property": ["r²SCAN single point, 2 runs (10 atoms): 8 s (3×3×3 k-mesh) and 14 s (5×5×5 k-mesh) on 4 vCPUs (Intel Xeon).", "r²SCAN single point with band energies, 2 runs (10 atoms, 3×3×3 k-mesh): 8 s (bands at 14 k-points) and 11 s (bands at 42 k-points) on 4 vCPUs (Intel Xeon).", "r²SCAN+SOC single point with band energies (10 atoms, 3×3×3 k-mesh, with a search for the band edges over many further k-points): 10 s on 16 vCPUs (Intel Xeon).", "Together these used 5.4 vCPU-minutes."]}}